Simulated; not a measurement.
{"formula": "C15H12BrN3O", "space_group": "P-1", "property": "Bader charges", "method": {"name": "r²SCAN+rVV10, with Bader's analysis of the density", "program": "our DFT code", "known_error": "In our tests on over 100 crystals, our DFT code's and VASP's mean charges of an element differed by 0.01 e in the median, and by about 0.3 e at most, in perchlorates, where our DFT code's match a calculation with all the electrons."}, "notes": ["Sites are numbered by element in the order of the structure's list, and are given only where an element's atoms differ by 0.05 e or more.", "A Bader charge is not an oxidation state: in a salt it's usually smaller, and in an alloy it also counts how the atoms share the space.", "Our own script averages the atoms' charges, and gives any maximum of the density on a bond between two like atoms of a non-metal or metalloid to those atoms.", "The remaining notes are on the crystal's structure and ground state.", "In a crystal of molecules, the gap in r²SCAN+rVV10 was typically 35 to 45% narrower than by G₀W₀ in our tests."], "structure": {"cell": {"a": 7.042, "b": 8.054, "c": 12.043, "alpha": 101.63, "beta": 101.88, "gamma": 104.35}, "sites": [["C", "2i", 0.0283, 0.1686, 0.4283], ["C", "2i", 0.0756, 0.6337, 0.3932], ["C", "2i", 0.1298, 0.3921, 0.6068], ["C", "2i", 0.1776, 0.858, 0.5731], ["C", "2i", 0.1819, 0.0156, 0.2775], ["C", "2i", 0.1866, 0.2946, 0.5184], ["C", "2i", 0.2039, 0.1046, 0.179], ["C", "2i", 0.2101, 0.445, 0.9397], ["C", "2i", 0.2155, 0.338, 0.0166], ["C", "2i", 0.232, 0.7584, 0.4824], ["C", "2i", 0.2878, 0.6279, 0.986], ["C", "2i", 0.2979, 0.4126, 0.1379], ["C", "2i", 0.3055, 0.3035, 0.2234], ["C", "2i", 0.3756, 0.7059, 0.1056], ["C", "2i", 0.3799, 0.5974, 0.181], ["H", "2i", 0.055, 0.0769, 0.1176], ["H", "2i", 0.111, 0.5506, 0.3225], ["H", "2i", 0.1503, 0.3861, 0.8456], ["H", "2i", 0.1589, 0.1951, 0.9799], ["H", "2i", 0.1451, 0.8719, 0.2446], ["H", "2i", 0.2477, 0.4946, 0.6767], ["H", "2i", 0.2961, 0.0484, 0.128], ["H", "2i", 0.3229, 0.0624, 0.3479], ["H", "2i", 0.3442, 0.3215, 0.5172], ["H", "2i", 0.3901, 0.7768, 0.4834], ["H", "2i", 0.4448, 0.848, 0.1403], ["H", "2i", 0.4502, 0.6563, 0.2744], ["O", "2i", 0.3922, 0.3724, 0.3275], ["N", "2i", 0.0203, 0.05, 0.3279], ["N", "2i", 0.1752, 0.0411, 0.731], ["N", "2i", 0.2954, 0.9878, 0.6731], ["Br", "2i", 0.2789, 0.7782, 0.8832]], "relaxed_in": "r²SCAN+rVV10", "starting_structure": "a measured one from the Crystallography Open Database"}, "values": {"mean_charges_e": {"C": 0.13, "H": 0.07, "O": -1.18, "N": -0.53, "Br": -0.08}, "charges_of_unlike_sites_e": {"C1": 0.39, "C2": -0.03, "C3": -0.02, "C4": 0.43, "C5": 0.37, "C6": 0.03, "C7": -0.03, "C8": 0.03, "C9": -0.03, "C10": -0.01, "C11": -0.13, "C12": -0.03, "C13": 1.02, "C14": 0.02, "C15": -0.02, "H1": 0.04, "H2": 0.05, "H3": 0.09, "H4": 0.06, "H5": 0.06, "H6": 0.07, "H7": 0.06, "H8": 0.09, "H9": 0.1, "H10": 0.06, "H11": 0.1, "H12": 0.1, "N1": -0.87, "N2": -0.11, "N3": -0.63}, "mean_basin_volumes_Å3": {"C": 9.9, "H": 6.1, "O": 17.3, "N": 12.7, "Br": 33.7}}, "ground_state": {"method": "r²SCAN+rVV10", "program": "our DFT code", "energy_above_hull_meV_per_atom": 286, "magnetic_order": "none"}, "notes_on_the_results": {"notes": ["The remaining notes are on the crystal's structure and ground state.", "Its volume ends 7% smaller than in the measured structure from which it began. The calculation leaves out thermal and zero-point expansion."]}, "run_times": {"this_property": ["Our DFT code, r²SCAN+rVV10 single point with Bader charges (64 atoms, 72 k-points): 52 s on 16 vCPUs (Intel Xeon)."]}}